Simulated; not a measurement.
{"formula": "MnWF6", "space_group": "R-3", "property": "magnetic ordering temperature, exchange couplings and magnons", "method": {"name": "r²SCAN+U (U = 1.7 eV on Mn and 3 eV on W) fit to collinear orders' energies, with a classical Monte Carlo", "program": "The DFT code and UppASD 6.0.2", "known_error": "On oxides and fluorides with a U it was mostly too low, and came within a quarter of the measured ordering temperature for 7 of 9 in our first test but only 1 of 11 in a second, where it gave 0.1 to 2 times the measured one, and it was far too high for a ferromagnetic iodide."}, "notes": ["The couplings are from the energies of collinear orders, with the relaxed crystal held. 15 runs were made, in cells of up to 32 atoms. The k-meshes have 24 to 98 points.", "In a ferrimagnet the Curie–Weiss temperature describes only the susceptibility far above the transition, and says little about the transition itself.", "The Curie–Weiss temperature is much rougher than an ordering temperature, and can have the wrong sign where couplings compete.", "A coupling's neighbours are the number of such pairs that an atom of its first site has, on average.", "With a U the couplings and magnons may still be too strong. Classical spins order too low, which can hide that in the temperature.", "The values leave out spin–orbit coupling.", "The remaining notes are on the crystal's structure and ground state.", "The gap in r²SCAN+U may be too narrow, but a U on Mo or W can also open a gap in a crystal that is really a metal.", "The magnetic orders were compared without spin–orbit coupling, which is strong on W, and can change which is lowest.", "r²SCAN+U can choose the wrong magnetic order, or give one to a crystal that really has none."], "values": {"curie_temperature_K": 50, "mean_field_temperature_K": 69, "curie_weiss_temperature_K": -49, "model_keeps_the_order": true, "magnon_bandwidth_meV": 18, "spin_wave_stiffness_meV_Å2": 58, "exchange_stiffness_pJ_per_m": 0.61, "mean_spins_with_what_they_induce_μB": {"Mn": 5.0, "W": 2.0}, "chief_couplings": [{"pair": "Mn–W", "distance_Å": 3.87, "neighbours": 6, "spins": "opposed", "J_meV": -3.01}, {"pair": "Mn–Mn", "distance_Å": 5.74, "neighbours": 6, "spins": "parallel", "J_meV": -0.06}]}, "structure": {"cell": {"a": 5.205, "c": 14.66}, "sites": [["Mn", "3a", 0, 0, 0], ["W", "3b", 0, 0, 0.5], ["F", "18f", 0.0149, 0.38, 0.248]], "relaxed_in": "r²SCAN+U (U = 1.7 eV on Mn and 3 eV on W)", "starting_structure": "a calculated one from the Alexandria database"}, "ground_state": {"method": "r²SCAN+U", "program": "dft", "energy_above_hull_meV_per_atom": 0, "magnetic_order": "ferrimagnetic"}, "notes_on_the_results": {"notes": ["They are fitted to E = −Σ J e·e over pairs of unit vectors, so a positive J favours parallel spins. There are 7 couplings, out to 7.3 Å, which take in those of longer bonds. Of the couplings, 5 are too small to tell from none, and taken as none. The fit misses the energies by 0.06 meV per spin, where those energies span 18 meV per spin.", "All of one atom's couplings add up to: Mn +17.7, W +18.1 meV. In such a sum each counts as positive where it favours this order. In the model, parallel spins lie 18 meV per spin above this order, with the structure held.", "In the model this order is stable against every small turn, so no spiral, canting or other order lies lower.", "The magnons are from linear spin-wave theory without anisotropy. Their stiffness is the geometric mean of three principal values that run from 54 to 69 meV Å².", "With the same couplings, quantum spins that all had one S would have mean-field and Curie–Weiss temperatures (S + 1)/S times as large as these classical ones. But the model's moments differ in size, and if the real spins do too, no such factor holds."]}, "run_times": {"this_property": ["r²SCAN+U single point, 5 runs (spin-polarised): from 12 s (8 atoms, 98 k-points) to 17 s (16 atoms, 49 k-points) on 4 vCPUs (AMD EPYC), summing to 71 s.", "r²SCAN+U single point, 10 runs (spin-polarised): from 8 s (16 atoms, 48 k-points) to 19 s (32 atoms, 24 k-points) on 16 vCPUs (AMD EPYC), summing to 2.3 min.", "UppASD, classical Heisenberg Monte Carlo temperature scan with the model's ground state and spin waves (2 spins and 9 couplings per cell, supercells of some thousands of spins): 16 s on 16 vCPUs (Intel Xeon).", "Together these used 45 vCPU-minutes."]}}